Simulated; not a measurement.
{"formula": "LaRhGe3", "space_group": "I4mm", "property": "Bader charges", "method": {"name": "r²SCAN, with Bader's analysis of the density", "program": "our DFT code", "known_error": "In our tests on over 100 crystals, our DFT code's and VASP's mean charges of an element differed by 0.01 e in the median, and by about 0.3 e at most, in perchlorates, where our DFT code's match a calculation with all the electrons."}, "notes": ["Sites are numbered by element in the order of the structure's list, and are given only where an element's atoms differ by 0.05 e or more.", "A Bader charge is not an oxidation state: in a salt it's usually smaller, and in an alloy it also counts how the atoms share the space.", "Our own script averages the atoms' charges, and gives any maximum of the density on a bond between two like atoms of a non-metal or metalloid to those atoms.", "Electrons between the atoms, as in an electride, count as an atom's unless the density has a maximum there."], "structure": {"cell": {"a": 4.44, "c": 10.072}, "sites": [["La", "2a", 0, 0, 0], ["Rh", "2a", 0, 0, 0.3404], ["Ge", "2a", 0, 0, 0.5799], ["Ge", "4b", 0, 0.5, 0.238]], "relaxed_in": "r²SCAN", "starting_structure": "a calculated one from the Materials Project"}, "values": {"mean_charges_e": {"La": 1.57, "Rh": -0.91, "Ge": -0.22}, "charges_of_unlike_sites_e": {"Ge1": -0.44, "Ge2": -0.11}, "mean_basin_volumes_Å3": {"La": 21.8, "Rh": 20.4, "Ge": 19.0}}, "ground_state": {"method": "r²SCAN", "program": "our DFT code", "energy_above_hull_meV_per_atom": 0, "magnetic_order": "none"}, "run_times": {"this_property": ["Our DFT code, r²SCAN single point with Bader charges (5 atoms, 864 k-points): 23 s on 4 vCPUs (Intel Xeon)."]}}